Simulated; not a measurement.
{"formula": "Mg2TiO4", "space_group": "P4_122", "property": "orbital make-up of the electronic states", "method": {"name": "r²SCAN, with Löwdin's projections of the states", "program": "our DFT code", "known_error": "In our tests on 61 crystals, our DFT code and VASP agreed within 0.05 eV on a centre and 1 point on a share nine times in ten, but another choice of orbitals often changes a share by 10 to 60% of itself, and typically moves a centre by 0.1 eV, or by 0.3 for an early metal's d and 0.7 for a metal's p."}, "notes": ["Our DFT code projects the states on free atoms' orbitals, made orthogonal by Löwdin's method, and our own script averages over energy, so counts and shares are approximate.", "A shell's centre is the mean energy of the middle 80% of its filled states, over all its element's atoms, and its marks are the means around their 10% and 90% points. Its count includes its share of the bonds, so a formally empty shell has one too.", "What a shell has below the lowest energy that is counted, as in the 2s bands of N, O and F, is left out, so its count can be short.", "Energies are from the valence-band top, and states are counted down to −12 eV. A shell may have gaps between its marks, so its centre is a mean and needn't be a level. Weight in a distant band can pull a mark far out, and the centre too.", "The shares of the highest filled and the lowest empty state are means over any states that are degenerate with them. Those within 0.3 eV can differ, since a flatter band nearby can outweigh that state.", "The rest of the states lies in shells that aren't named, such as most elements' outer s, or in no orbital, as between the atoms. Most metals' empty p shells aren't projected on, so their neighbours' counts and shares take in part of that weight.", "The remaining notes are on the crystal's structure and ground state.", "In a wide-gap oxide of Ti, V, Nb, Ta, Mo or W, the gap in r²SCAN is typically 0 to 15% below the measured edge of absorption, by our tests."], "values": {"filled_shells": {"Ti 3d": {"electrons_per_atom": 1.9, "centre_eV": -2.76, "lower_mark_eV": -4.0, "upper_mark_eV": -1.3}, "O 2p": {"electrons_per_atom": 5.2, "centre_eV": -1.78, "lower_mark_eV": -3.6, "upper_mark_eV": -0.3}}, "shares_within_0.3_eV_of_the_valence_band_top_percent": {"O 2p": 97, "Ti 3d": 1, "the rest": 2}, "shares_within_0.3_eV_of_the_conduction_band_bottom_percent": {"Ti 3d": 81, "O 2p": 15, "the rest": 4}, "shares_of_the_highest_filled_state_percent": {"O 2p": 98, "the rest": 1}, "shares_of_the_lowest_empty_state_percent": {"Ti 3d": 80, "O 2p": 16, "the rest": 4}}, "structure": {"cell": {"a": 5.978, "c": 8.395}, "sites": [["Mg", "4a", 0, 0.2484, 0], ["Mg", "4c", 0.2521, 0.2521, 0.375], ["Ti", "4b", 0.5, 0.2365, 0], ["O", "8d", 0.0265, 0.2627, 0.7523], ["O", "8d", 0.2607, 0.4831, 0.9834]], "relaxed_in": "r²SCAN", "starting_structure": "a calculated one from the Materials Cloud three-dimensional crystals database, as copied in the data set Massive Atomic Diversity"}, "ground_state": {"method": "r²SCAN", "program": "our DFT code", "energy_above_hull_meV_per_atom": 5, "magnetic_order": "none"}, "run_times": {"this_property": ["Our DFT code, r²SCAN single point with density of states (28 atoms, 75 k-points, 700-point k-mesh for the density of states): 42 s on 16 vCPUs (AMD EPYC)."]}}